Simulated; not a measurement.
{"formula": "SrAuGa2Al", "space_group": "Imm2", "property": "plasma frequency and Fermi velocity", "method": {"name": "r²SCAN", "program": "The DFT code and BoltzTraP2 26.3.1", "known_error": "In our tests on 28 metals, its plasma frequencies missed the measured ones by 13% in the median and were mostly too high, most of all in the magnets Fe and FeSn, at 1.7 and 2.6 times the measured."}, "notes": ["BoltzTraP2 interpolated the bands from 322 irreducible k-points. The sums over the Fermi surface are at 300 K, without spin–orbit coupling. The plasma frequency is Drude's, unscreened. All electrons are taken to have one mean free path λ, which isn't calculated. Correlations that make electrons heavier are left out."], "values": {"plasma_frequency_eV": 5.66, "rms_fermi_velocity_1e5_m_per_s": 9.06, "resistivity_times_mean_free_path_1e-16_ohm_m2": 14.0, "lowest_plasma_frequency_eV": 5.32, "highest_plasma_frequency_eV": 5.88, "resistivity_times_mean_free_path_along_best_axis_1e-16_ohm_m2": 12.7, "resistivity_times_mean_free_path_along_worst_axis_1e-16_ohm_m2": 17.1}, "structure": {"cell": {"a": 4.279, "b": 4.341, "c": 11.285}, "sites": [["Sr", "2a", 0, 0, 0], ["Au", "2a", 0, 0, 0.3784], ["Ga", "2a", 0, 0, 0.6099], ["Ga", "2b", 0, 0.5, 0.2459], ["Al", "2b", 0, 0.5, 0.7489]], "relaxed_in": "r²SCAN", "starting_structure": "a calculated one from the Alexandria database"}, "ground_state": {"method": "r²SCAN", "program": "dft", "energy_above_hull_meV_per_atom": 0, "magnetic_order": "none"}, "notes_on_the_results": {"notes": ["The plasma frequency is 5.88 eV along a, 5.76 along b and 5.32 along c, with a root mean square of 5.66. On their own k-mesh, these sums have 0.31 states per eV and atom at the Fermi level.", "The resistivity times λ is 12.7 × 10⁻¹⁶ Ω m² along a, 13.1 along b and 17.1 along c, with a harmonic mean of 14.0."]}, "run_times": {"this_property": ["r²SCAN single point with band energies, 3 runs (5 atoms, 480 k-points): from 18 s (bands at 143 k-points) to 28 s (bands at 320 k-points) on 4 vCPUs (AMD EPYC), summing to 66 s.", "BoltzTraP2, band interpolation and Boltzmann transport, 2 runs (5 atoms, 3 bands): 11 s (143 irreducible k-points) and 12 s (322 irreducible k-points) on 4 vCPUs (AMD EPYC).", "Together these used 5.9 vCPU-minutes."]}}